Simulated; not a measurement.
{"formula": "Co2Pd9Pt", "space_group": "P4/mmm", "property": "band gap", "method": {"name": "HSE06, without phonons or spin–orbit coupling", "program": "dft", "known_error": "In our tests HSE06 closed several narrow gaps, of up to 0.3 eV, and an optical one of 0.75 eV. A zero can also be false where the real crystal has a lower symmetry."}, "notes": ["The remaining notes are on the crystal's structure and ground state.", "r²SCAN puts the magnetic metals Cr, Fe and Co too low in energy beside many of their compounds, so one that has been made can seem unstable, most of all where that element is among its competing phases.", "r²SCAN can give a metal moments that are too large, or that the real one lacks, and can choose the wrong order."], "values": {"band_gap_eV": 0.0}, "structure": {"cell": {"a": 3.865, "c": 11.655}, "sites": [["Co", "2g", 0, 0, 0.3344], ["Pd", "1c", 0.5, 0.5, 0], ["Pd", "2e", 0, 0.5, 0.5], ["Pd", "2h", 0.5, 0.5, 0.3368], ["Pd", "4i", 0, 0.5, 0.1731], ["Pt", "1a", 0, 0, 0]], "relaxed_in": "r²SCAN", "starting_structure": "a calculated one from the Alexandria database"}, "ground_state": {"method": "r²SCAN", "program": "dft", "energy_above_hull_meV_per_atom": 31, "band_gap_eV": 0.0, "band_gap_with_spin_orbit_eV": 0.0, "magnetic_order": "ferromagnetic"}, "notes_on_the_results": {"notes": ["Neither spin has a gap at the Fermi level in HSE06."]}, "run_times": {"this_property": ["HSE06 single point with band energies (12 atoms, 147 k-points, bands at 11 k-points, spin-polarised): 4.0 min on 16 vCPUs (Intel Xeon).", "HSE06 single point (12 atoms, 147 k-points, spin-polarised): 5.0 min on 16 vCPUs (Intel Xeon).", "Together these used 2.4 vCPU-hours."]}}